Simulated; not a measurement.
{"formula": "HfTiAs2", "space_group": "P-3m1", "property": "orbital make-up of the electronic states", "method": {"name": "r²SCAN, with Löwdin's projections of the states", "program": "our DFT code", "known_error": "In our tests on 61 crystals, our DFT code and VASP agreed within 0.05 eV on a centre and 1 point on a share nine times in ten, but another choice of orbitals often changes a share by 10 to 60% of itself, and typically moves a centre by 0.1 eV, or by 0.3 for an early metal's d and 0.7 for a metal's p."}, "notes": ["Our DFT code projects the states on free atoms' orbitals, made orthogonal by Löwdin's method, and our own script averages over energy, so counts and shares are approximate.", "A shell's centre is the mean energy of the middle 80% of its filled states, over all its element's atoms, and its marks are the means around their 10% and 90% points. Its count includes its share of the bonds, so a formally empty shell has one too.", "Energies are from the Fermi level, and states are counted down to −17 eV. A shell may have gaps between its marks, so its centre is a mean and needn't be a level. Weight in a distant band can pull a mark far out, and the centre too.", "Densities of states are of both spins, and are converged to about 5%, except beside narrow peaks and in dips. Those at the Fermi level are averaged over about 0.1 eV, so beside a steep edge they take in its tail.", "The rest of the states lies in shells that aren't named, such as most elements' outer s, or in no orbital, as between the atoms. Most metals' empty p shells aren't projected on, so their neighbours' counts and shares take in part of that weight.", "These states are calculated without spin–orbit coupling, which would split Hf 5d."], "values": {"filled_shells": {"Hf 5d": {"electrons_per_atom": 3.1, "centre_eV": null, "lower_mark_eV": null, "upper_mark_eV": -0.6}, "Ti 3d": {"electrons_per_atom": 2.9, "centre_eV": -2.48, "lower_mark_eV": -6.3, "upper_mark_eV": -0.4}, "As 4s": {"electrons_per_atom": 1.5, "centre_eV": -11.91, "lower_mark_eV": -13.0, "upper_mark_eV": -10.1}, "As 4p": {"electrons_per_atom": 3.8, "centre_eV": -3.97, "lower_mark_eV": -5.9, "upper_mark_eV": -2.3}}, "states_at_the_fermi_level_per_eV_per_atom": 0.38, "mean_states_per_eV_per_atom_in_ranges_from_the_fermi_level": {"−1.5 to 0 eV": 0.34, "−0.3 to 0 eV": 0.33, "0 to 0.3 eV": 0.41, "0 to 1.5 eV": 0.94}, "shares_at_the_fermi_level_percent": {"Ti 3d": 58, "Hf 5d": 32, "As 4p": 6, "the rest": 4}, "states_at_the_fermi_level_per_eV_per_atom_of_its_element": {"Hf 5d": 0.48, "Ti 3d": 0.87, "As 4s": 0.004, "As 4p": 0.048}}, "structure": {"cell": {"a": 3.723, "c": 12.367}, "sites": [["Hf", "2d", "1/3", "2/3", 0.1247], ["Ti", "2d", "1/3", "2/3", 0.3897], ["As", "1a", 0, 0, 0], ["As", "1b", 0, 0, 0.5], ["As", "2d", "1/3", "2/3", 0.7386]], "relaxed_in": "r²SCAN", "starting_structure": "a calculated one from the Open Quantum Materials Database"}, "ground_state": {"method": "r²SCAN", "program": "our DFT code", "energy_above_hull_meV_per_atom": 4, "magnetic_order": "none"}, "notes_on_the_results": {"notes": ["Part of Hf 5d lies far down, among the s bands, which pull its lower mark down to −9.5 eV, and can pull its centre too, which comes out at −3.57 eV, so neither is given as a value.", "Within 1.5 eV of the Fermi level the density of states, per eV and atom and averaged over about 0.1 eV, is highest (1.45) at +0.90 eV. Within 1.5 eV of the Fermi level it is lowest (0.17) at −1.45 eV."]}, "run_times": {"this_property": ["Our DFT code, r²SCAN single point with density of states (8 atoms, 363 k-points, 2,400-point k-mesh for the density of states): 19 s on 16 vCPUs (AMD EPYC)."]}}